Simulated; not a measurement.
{"formula": "CsOsO3N", "space_group": "Pnma", "property": "electric field gradients and quadrupole couplings", "method": {"name": "r²SCAN", "program": "dft", "known_error": "These runs use's own PAW data, which differ from the ground state's."}, "notes": ["The gradients are for atoms at rest. Vzz is the tensor's principal value of largest size. A coupling is the size of eQVzz/h, for the isotope's tabulated quadrupole moment Q (Stone, IAEA, INDC(NDS)-0833, 2021). A site's number counts its element's sites in the structure's order.", "Spin–orbit coupling is left out, which can move the gradients at and beside Os. In our tests it moved some heavy elements' by next to nothing, and Bi's in Bi₂Se₃ by over half.", "We haven't compared a gradient at Os with measurement, so the known error doesn't cover it.", "The remaining notes are on the crystal's structure and ground state.", "The gap in r²SCAN is typically 20 to 30% too narrow, by our tests."], "structure": {"cell": {"a": 8.431, "b": 7.274, "c": 8.076}, "sites": [["Cs", "4c", 0.1343, 0.25, 0.1568], ["Os", "4c", 0.1219, 0.25, 0.6601], ["O", "4c", 0.4655, 0.25, 0.9807], ["O", "8d", 0.12, 0.0537, 0.7837], ["N", "4c", 0.2918, 0.25, 0.5519]], "relaxed_in": "r²SCAN", "starting_structure": "a measured one from the Crystallography Open Database"}, "values": {"sites": {"Cs": {"Vzz_1e21_V_per_m2": -4.63, "asymmetry": 0.14, "isotope": "133Cs", "quadrupole_coupling_size_MHz": 0.384, "highest_NQR_line_MHz": 0.082}, "Os": {"Vzz_1e21_V_per_m2": 6.93, "asymmetry": 0.38, "Vzz_axis": "towards a neighbouring N", "isotope": "189Os", "quadrupole_coupling_size_MHz": 144, "highest_NQR_line_MHz": 73.8}, "O1": {"Vzz_1e21_V_per_m2": -6.67, "asymmetry": 0.75, "isotope": "17O", "quadrupole_coupling_size_MHz": 4.13, "highest_NQR_line_MHz": 1.14}, "O2": {"Vzz_1e21_V_per_m2": -6.88, "asymmetry": 0.8, "isotope": "17O", "quadrupole_coupling_size_MHz": 4.26, "highest_NQR_line_MHz": 1.16}, "N": {"Vzz_1e21_V_per_m2": -3.02, "asymmetry": 0.13, "isotope": "14N", "quadrupole_coupling_size_MHz": 1.49, "highest_NQR_line_MHz": 1.17}}}, "ground_state": {"method": "r²SCAN", "program": "dft", "energy_above_hull_meV_per_atom": 112, "magnetic_order": "none"}, "notes_on_the_results": {"notes": ["By Löwdin's projections in the DFT code, Os's d orbitals hold 5.60 electrons, and dxy + dx²−y² − (dxz + dyz)/2 − dz² is −0.23, with z along the axis of Vzz. These counts move charge from anions to cations, so they compare only between sites with like neighbours, and to about 0.03 electron. A positive imbalance makes Vzz more positive, but uneven p orbitals, which aren't counted, often outweigh it."]}, "run_times": {"this_property": ["r²SCAN single point with electric field gradients (24 atoms, 96 k-points): 1.9 min on 4 vCPUs (Intel Xeon).", "r²SCAN single point (24 atoms, 96 k-points): 21 s on 16 vCPUs (Intel Xeon).", "Together these used 13 vCPU-minutes."]}}